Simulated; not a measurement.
{"molecule": "Mo(NCMe)", "what": "How (acetonitrile)molybdenum ionises, takes up an electron and breaks into ions, in the gas", "formula": "C2H3MoN", "ligands": {"NCMe": "acetonitrile"}, "about": "Each species is calculated as one molecule in vacuum, in its lowest form found. Molecules are chosen to fill series, and some have never been made.", "note": "Mo(NCMe) has 1 further Mo–C contact at a bonding distance (2.03 Å).", "series": ["The ions of MoL (L neutral), in the gas", "The ions of MoClₙ(NCMe), in the gas", "Ions by the loss of L from MoL (L neutral), in the gas", "Ions by the loss of NCMe from MoClₙ(NCMe), in the gas"], "method": {"program": "PySCF 2.15.1, with density fitting. Our own code converges most of its orbitals, by direct minimisation, moves the atoms, and does some of its sums in a faster order.", "structures": "Relaxed in ωB97X-D3(BJ) and def2-TZVP (def2-SVP on C and H past 12 atoms), with core potentials beyond Kr, and with diffuse s and p functions for an anion. Differences of its forces gave the harmonic vibrations. Hirshfeld's charges and spins rest on spherical, spin-restricted Hartree–Fock atoms in their ground configurations, with fractional fillings.", "search": "A neutral's shapes, conformers and spins were searched with the learned potential OrbMol-v2, and then with DFT. Each ion was relaxed in its likely spins, first in def2-SVP, from the neutral's structure, from forms that the potential proposed and, with up to 8 atoms, from stretched and bent ones. It's the lowest form that any start reached, even if its bonds changed. Other isomers weren't searched for, and may lie lower. Anions were also given a start with an acetonitrile bound side-on. DFT then also relaxed Mo(NCMe)⁻ from the potential's forms with an acetonitrile split into CH3 and CN on the metal. No neutral had such a start, so an affinity to one of those forms includes the energy of its change of bonds. Whatever its spin, such a further form is given only if, with the shared terms, it's over 0.05 eV below the first in ωB97M-V, and below it in another functional too.", "energies": "Differences of single points on those structures, with all electrons and scalar relativity (X2C), in x2c-TZVPPall with diffuse s, p and d functions (on H, x2c-TZVPall with a diffuse s). Each electronic state is the lowest found in ωB97X-D3(BJ), and the other methods start from it. Open shells are unrestricted, and so is a singlet where that was found to lower it. The main method is ωB97M-V, whose VV10 term is added after convergence, and B2GP-PLYP is a double hybrid. Each species has the spin that is lowest in ωB97M-V, unless all three other functionals put another lower. PBE0, and r²SCAN more so, tend to spread a hole or an extra electron too widely, which makes such ions too stable. An anion counts only if it holds its electron, in ωB97M-V and at its own structure, since the energy of one that doesn't depends on the basis.", "CCSD(T)": "On BHandHLYP's determinant of the same state, in x2c-QZVPPall with diffuse s to f functions (on H, x2c-TZVPPall with diffuse s and p). The empty orbitals are cut to the natural ones with fillings over about 10⁻⁴, and MP2 adds the rest. The valence is correlated, with the outer core of groups 1 to 12 and the filled d shell of groups 13 and 14. It isn't extrapolated to a complete basis.", "shared_terms": "Every method's value includes the same spin–orbit shift, from two-component X2C with Boettger's screening, in a split-valence basis, with 30% exact and 70% non-collinear Slater exchange, whose spin part is scaled where a transition metal's spin would otherwise change. In tests that scaling itself lowered a state by up to 0.14 eV (2% of an ionisation energy), and which states had it isn't recorded. The shift can also miss much of a degenerate level's lowering, which matters most in small radicals of heavy metals. Adiabatic values and thresholds are for 0 K, with the same unscaled zero-point energies. Vertical ones have none. An affinity is positive where the anion lies below the neutral.", "neutrals_whose_search_was_refined_in_PBE0-D3(BJ)_in_dft": ["MeCN"]}, "checks_against_measurements": ["On 24 measured vertical ionisation energies of transition metals' compounds (d⁰ and d¹⁰ halides and oxides, metallocenes and two carbonyls), ωB97M-V is off by a mean of 0.22 eV (2.3%), which passes the limit of 5% that was set beforehand, as do its trends. It had no case like this one, so this counts as unchecked.", "On 23 measured adiabatic ionisation energies of transition metals' compounds (small oxides, carbonyls, Cp compounds and three monofluorides), ωB97M-V is off by a mean of 0.22 eV (2.9%), which passes the limit of 5% that was set beforehand, as do its trends. It had no case like this one, so this counts as unchecked.", "On 36 measured adiabatic electron affinities of transition metals' compounds (mostly oxides and carbonyls, with only two halides), ωB97M-V is off by a mean of 0.20 eV (9.8%), which passes the limit of 12% that was set beforehand, as do its trends. It had no case like this one, so this counts as unchecked.", "On 14 measured vertical detachment energies (two thirds of them of metal halides' closed-shell anions), ωB97M-V is off by a mean of 0.13 eV (2.7%), but that is too few to judge. It gave no value for 1 more. Its mean signed error is -2.0%, and its largest is 0.22 eV. Its differences between related molecules are 17% off, and 5 of the 5 that are clearly not zero have the right sign. The other methods' mean errors are PBE0-D3(BJ) 11.1% on 14, r²SCAN-D4 15.0% on 14, B2GP-PLYP-D3(BJ) 5.4% on 14, CCSD(T) 1.2% on 14.", "On 16 measured thresholds of dissociative ionisation (of halomethanes, three hydrides and three carbonyls), ωB97M-V is off by a mean of 0.25 eV (2.1%), which passes the limit of 3% that was set beforehand, as do its trends. It had no case like this one, so this counts as unchecked.", "Vertical affinities and the other thresholds have no check of their own."], "check_of_the_search": "120 of these molecules, of up to 25 atoms, were drawn at random and calculated again from other starts, with twice the search. Of 63 main-group ones, 59 kept their ionisation energies and adiabatic affinity within 0.05 eV (about 0.5% of an ionisation energy), and in 1 a value changed by over 0.2 eV or only one search found the ion. Of 57 with a transition metal, 54 kept their ionisation energies and adiabatic affinity within 0.05 eV (about 0.5% of an ionisation energy), and in none a value changed by over 0.2 eV or only one search found the ion.", "check_in_a_second_code": "Psi4 1.11 repeated ωB97M-V's single points for 56 small molecules drawn at random, from its own first guess and with no search for the electronic state. Of 99 adiabatic ionisation energies and affinities, 88 agree within 0.02 eV (about 0.2% of an ionisation energy, or 1% of an affinity), and 9 differ by over 0.1 eV. In 8 of those Psi4's total energies are the higher, as they would be if it stopped in a higher state. The median difference is 0.3 meV. ", "doubts": ["Some of these results are doubtful; see the notes after them."], "ionisation": {"vertical_ionisation_energy": {"eV": {"ωB97M-V": 6.96, "PBE0-D3(BJ)": 7.17, "r²SCAN-D4": 7.23, "B2GP-PLYP-D3(BJ)": 7.12, "CCSD(T)": 7.15}, "agreement": "They agree on its sign, and span 0.27 eV (4% of ωB97M-V's).", "of_which_eV": {"spin–orbit": -0.05}}, "adiabatic_ionisation_energy": {"the_ion_is": "rearranged", "eV": {"ωB97M-V": 5.4, "PBE0-D3(BJ)": 5.65, "r²SCAN-D4": 5.8, "B2GP-PLYP-D3(BJ)": 5.51, "CCSD(T)": 5.59}, "agreement": "They agree on its sign, and span 0.40 eV (7% of ωB97M-V's).", "of_which_eV": {"zero-point": 0.01, "spin–orbit": 0.0}}, "the_ion's_relaxation_from_the_neutral's_structure_in_ωB97M-V_eV": -1.62, "the_orbital_that_is_emptied_in_ωB97M-V": {"percent_on": {"Mo 4d": 56, "Mo 5s": 32, "N 2p": 6}, "rms_radius_Å": 1.6, "without_that_electron_it_is_a": "quartet"}, "notes": ["Mo(NCMe)⁺ has 1 stretched or broken Mo–C bond (3.28 Å).", "A spectrum is unlikely to show the adiabatic value, since that form is so unlike the neutral, and a barrier may lie between them.", "In the search's def2-SVP, the lowest form with the neutral's bonds is a quartet 1.4 eV higher, which may not be a minimum."]}, "attachment": {"vertical_electron_affinity": {"eV": {"ωB97M-V": 0.62, "PBE0-D3(BJ)": 0.48, "r²SCAN-D4": 0.48, "B2GP-PLYP-D3(BJ)": 0.55, "CCSD(T)": 0.69}, "agreement": "They agree on its sign, and span 0.21 eV (34% of ωB97M-V's).", "of_which_eV": {"spin–orbit": 0.02}}, "adiabatic_electron_affinity": {"the_ion_is": "rearranged", "eV": {"ωB97M-V": 2.38, "PBE0-D3(BJ)": 2.09, "r²SCAN-D4": 2.06, "B2GP-PLYP-D3(BJ)": 2.3, "CCSD(T)": 2.42}, "agreement": "They agree on its sign, and span 0.36 eV (15% of ωB97M-V's).", "of_which_eV": {"zero-point": 0.17, "spin–orbit": 0.0}}, "anion's_vertical_detachment_energy": {"the_ion_is": "rearranged", "eV": {"ωB97M-V": 2.66, "PBE0-D3(BJ)": 2.85, "r²SCAN-D4": 3.0, "B2GP-PLYP-D3(BJ)": 2.77, "CCSD(T)": 2.88}, "agreement": "They agree on its sign, and span 0.34 eV (13% of ωB97M-V's).", "of_which_eV": {"spin–orbit": -0.04}}, "the_ion's_relaxation_from_the_neutral's_structure_in_ωB97M-V_eV": -1.6, "the_extra_electron's_orbital_in_the_relaxed_anion_in_ωB97M-V": {"percent_on": {"Mo 5s": 48, "Mo 4d": 44, "C 2p": 6}, "rms_radius_Å": 1.8, "without_that_electron_it_is_a": "quintet"}, "notes": ["Mo(NCMe)⁻ has 1 stretched or broken Mo–N bond (3.40 Å), 1 stretched or broken C–C bond (4.50 Å) and 1 new Mo–C contact at a bonding distance (2.27 Å).", "A spectrum is unlikely to show the adiabatic value, since that form is so unlike the neutral, and a barrier may lie between them.", "In ωB97M-V a sextet form of Mo(NCMe)⁻ with no acetonitrile split lies 1.76 eV higher at 0 K, and gives an affinity of 0.62 eV."]}, "breaking": {"a_threshold_is": "The least energy that an electron has to bring, for two parts at rest in their lowest forms. An ion can appear later than that, since no barrier or rate of breaking is calculated, and attachment happens only at the molecule's resonances, which aren't calculated either. A negative threshold means that the step gives out energy. To break a bond into neutrals or an ion pair, an electron usually has to excite the molecule first, which can take several eV more than the energy given. Only the breaks that are listed were calculated, and another, such as one within a ligand or the loss of H2 or HX, may need less.", "breaks": [{"parts": [{"species": "Mo", "name": "molybdenum atom", "spins": {"Mo": "septet", "Mo⁺": "sextet", "Mo⁻": "sextet"}, "in_ωB97M-V_eV": {"adiabatic ionisation energy": 6.91, "adiabatic electron affinity": 0.62}}, {"species": "MeCN", "name": "acetonitrile", "spins": {"MeCN": "singlet", "MeCN⁺": "doublet"}, "in_ωB97M-V_eV": {"adiabatic ionisation energy": 11.86}, "notes": ["No form of MeCN⁻ was found that holds its electron and lies less than 1 eV above MeCN, in ωB97X-D3(BJ) and without zero-point energy."]}], "thresholds": [{"bond dissociation energy at 0 K": "Mo(NCMe) → Mo + MeCN", "eV": {"ωB97M-V": 0.58, "PBE0-D3(BJ)": 0.73, "r²SCAN-D4": 0.78, "B2GP-PLYP-D3(BJ)": 0.73, "CCSD(T)": 0.61}, "agreement": "They agree on its sign, and span 0.20 eV (34% of ωB97M-V's).", "of_which_eV": {"zero-point": -0.02, "spin–orbit": 0.0}}, {"dissociative ionisation": "e⁻ + Mo(NCMe) → Mo⁺ + MeCN + 2 e⁻", "eV": {"ωB97M-V": 7.49, "PBE0-D3(BJ)": 7.92, "r²SCAN-D4": 8.26, "B2GP-PLYP-D3(BJ)": 7.7, "CCSD(T)": 7.69}, "agreement": "They agree on its sign, and span 0.77 eV (10% of ωB97M-V's).", "of_which_eV": {"zero-point": -0.02, "spin–orbit": 0.0}, "dissociation_energy_of_Mo(NCMe)⁺_into_these_in_ωB97M-V_eV": 2.09}, {"dissociative ionisation": "e⁻ + Mo(NCMe) → Mo + MeCN⁺ + 2 e⁻", "eV": {"ωB97M-V": 12.44, "PBE0-D3(BJ)": 12.51, "r²SCAN-D4": 12.46, "B2GP-PLYP-D3(BJ)": 12.79, "CCSD(T)": 12.75}, "agreement": "They agree on its sign, and span 0.35 eV (3% of ωB97M-V's).", "of_which_eV": {"zero-point": -0.16, "spin–orbit": 0.0}, "dissociation_energy_of_Mo(NCMe)⁺_into_these_in_ωB97M-V_eV": 7.04}, {"dissociative attachment": "e⁻ + Mo(NCMe) → Mo⁻ + MeCN", "eV": {"ωB97M-V": -0.04, "PBE0-D3(BJ)": 0.38, "r²SCAN-D4": 0.46, "B2GP-PLYP-D3(BJ)": 0.16, "CCSD(T)": -0.1}, "agreement": "They disagree on its sign, and span 0.56 eV.", "of_which_eV": {"zero-point": -0.02, "spin–orbit": 0.0}, "dissociation_energy_of_Mo(NCMe)⁻_into_these_in_ωB97M-V_eV": 2.34}, {"ion pair": "e⁻ + Mo(NCMe) → Mo⁻ + MeCN⁺ + e⁻", "eV": {"ωB97M-V": 11.83, "PBE0-D3(BJ)": 12.17, "r²SCAN-D4": 12.13, "B2GP-PLYP-D3(BJ)": 12.22, "CCSD(T)": 12.04}, "agreement": "They agree on its sign, and span 0.39 eV (3% of ωB97M-V's).", "of_which_eV": {"zero-point": -0.16, "spin–orbit": 0.0}}]}], "notes": ["In ωB97M-V the lowest dissociative ionisation here is e⁻ + Mo(NCMe) → Mo⁺ + MeCN + 2 e⁻, at 7.49 eV. It's the lowest in the other methods too."]}, "structures": [{"species": "Mo(NCMe)", "spin": "quintet", "⟨S²⟩_in_ωB97M-V": 6.05, "spins_relaxed": ["singlet", "triplet", "quintet", "septet"], "starts_relaxed": {"by the learned potential": 160, "by DFT": 20}, "in_ωB97X-D3(BJ)": {"parts": [{"part": "Mo", "count": 1, "Hirshfeld_charge_e": 0.34, "Hirshfeld_spin": 3.92}, {"part": "NCMe", "count": 1, "distances_Å": {"Mo–N": 2.003}, "Hirshfeld_charge_e": -0.35, "Hirshfeld_spin": 0.08}], "zero_point_energy_eV": 1.264, "harmonic_wavenumbers_cm⁻¹": "102 235 329 488 617 965 1031 1121 1400 1480 1480 1788 3062 3140 3146", "atoms_Å": "Mo 0.000 0.000 0.000; C -0.404 2.300 -2.521; C -0.438 1.082 -1.664; N -0.943 -0.051 -1.767; H -0.961 2.142 -3.448; H -0.832 3.146 -1.978; H 0.631 2.557 -2.757"}}, {"species": "Mo(NCMe)⁺", "spin": "sextet", "⟨S²⟩_in_ωB97M-V": 8.76, "spins_relaxed": ["doublet", "quartet", "sextet"], "starts_relaxed": {"by the learned potential": 54, "by DFT": 8}, "in_ωB97X-D3(BJ)": {"parts": [{"part": "Mo", "count": 1, "Hirshfeld_charge_e": 0.69, "Hirshfeld_spin": 4.83}, {"part": "NCMe", "count": 1, "distances_Å": {"Mo–N": 2.129}, "Hirshfeld_charge_e": 0.31, "Hirshfeld_spin": 0.17}], "zero_point_energy_eV": 1.277, "harmonic_wavenumbers_cm⁻¹": "115 116 272 421 421 955 1058 1058 1412 1460 1460 2409 3084 3175 3175", "atoms_Å": "Mo 0.000 0.000 0.000; C -3.086 -1.223 3.366; C -2.139 -0.847 2.331; N -1.391 -0.549 1.515; H -3.117 -2.311 3.445; H -4.075 -0.844 3.101; H -2.769 -0.793 4.317"}}, {"species": "Mo(NCMe)⁻", "spin": "sextet", "⟨S²⟩_in_ωB97M-V": 8.76, "spins_relaxed": ["doublet", "quartet", "sextet"], "electronic_energies_of_other_low_spins_over_this_one_eV": {"quartet": {"ωB97M-V": 0.54, "PBE0-D3(BJ)": 0.75, "r²SCAN-D4": 0.72, "B2GP-PLYP-D3(BJ)": 0.68}}, "starts_relaxed": {"by the learned potential": 54, "by DFT": 16}, "in_ωB97X-D3(BJ)": {"parts": [{"part": "Mo", "count": 1, "Hirshfeld_charge_e": 0.15, "Hirshfeld_spin": 4.63}, {"part": "NCMe", "count": 1, "distances_Å": {"Mo–N": 3.4}, "Hirshfeld_charge_e": -1.15, "Hirshfeld_spin": 0.36}], "zero_point_energy_eV": 1.092, "harmonic_wavenumbers_cm⁻¹": "58 59 263 263 318 430 484 484 1142 1452 1452 2208 2964 3019 3020", "atoms_Å": "Mo 0.000 0.000 0.000; C 1.695 -0.029 -1.502; C -1.673 0.030 1.481; N -2.546 0.047 2.252; H 2.562 -0.614 -1.153; H 1.400 -0.470 -2.469; H 2.078 0.979 -1.731"}}], "notes_on_the_results": {"doubts": ["In r²SCAN-D4, Mo(NCMe)⁺ at the neutral's structure slid away from the electronic state that it started in.", "In ωB97M-V, Mo(NCMe)⁻ at the neutral's structure is a mixture of spins (⟨S²⟩ is 4.33, against 3.75 for a pure quartet), and no energy is corrected for that."]}, "run_times": ["search over shapes, conformers and spins, with the learned potential OrbMol-v2 (7 atoms): 72 s on 4 vCPUs (AMD EPYC).", "ωB97X-D3(BJ) relaxations of a neutral species, with its vibrations, and its single points in four functionals and with spin–orbit coupling, and its ions at that structure, its Hartree–Fock orbitals and its dipole in small fields, in PySCF, 3 runs (1 to 7 atoms): 51 to 1,146 s each on 4 vCPUs (AMD EPYC, Intel Xeon).", "CCSD(T) in a quadruple-zeta basis, in PySCF, 8 runs (7 atoms): 233 to 752 s each on 8 vCPUs (AMD EPYC, Intel Xeon).", "search over the ions' shapes, conformers and spins, with the learned potential OrbMol-v2, 2 runs (6 to 7 atoms): 21 to 33 s each on 4 vCPUs (Intel Xeon).", "ωB97X-D3(BJ) relaxations of a cation, with its vibrations, and its single points in four functionals and with spin–orbit coupling, in PySCF, 3 runs (1 to 7 atoms): 43 to 561 s each on 4 vCPUs (AMD EPYC).", "ωB97X-D3(BJ) relaxations of an anion, with its vibrations, and its single points in four functionals and with spin–orbit coupling, in PySCF, 3 runs (1 to 7 atoms): 40 to 935 s each on 4 vCPUs (AMD EPYC).", "CCSD(T) in a quadruple-zeta basis, in PySCF, 5 runs (1 to 6 atoms): 22 to 49 s each on 4 vCPUs (AMD EPYC, Intel Xeon).", "ωB97X-D3(BJ) relaxations of an anion, in PySCF (6 atoms): 135 s on 4 vCPUs (AMD EPYC)."]}